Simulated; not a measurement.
{"material": "amorphous SiO₂/largely crystalline HfO₂ with an oxide layer of 50% Dy and 50% Sm", "family": "dipole layers between amorphous silica and largely crystalline hafnia", "design": {"dopant": "Dy", "codopant": "Sm", "share": 50}, "added_cations_1e14_per_cm2": {"Dy": 3.63, "Sm": 3.63}, "method": "Learned potentials made this structure. NEP89 quenched the two films, and PET-MAD relaxed them, and then, with every mass set to 25 u, melted the middle of the stack at 5000 K, held it at 3200 K for 4.5 ps, cooled it to 1400 K in 9 ps and then to 100 K, and relaxed it. r²SCAN in our DFT code at 500 eV (PAW, Γ point, dipole correction) then relaxed it for up to 12 steps, towards 0.12 eV/Å. Atoms tagged 0 stayed where the potentials put them, and those tagged 2 moved as one body. The undoped stacks' and crystalline oxides' values were calculated beforehand in our DFT code, with the same PAW files. A threshold shift is the vacuum step of a blank, which is the same stack with a layer of HfO₂, less this stack's. The learned potential is poor for open 4f shells, so it melted Y in place of Dy, and only the DFT relaxation tells the two apart. There Dy is trivalent, with its 4f electrons held in the core, so their levels are left out of the gap. The learned potential is poor for open 4f shells, so it melted Y in place of Sm, and only the DFT relaxation tells the two apart. There Sm is trivalent, with its 4f electrons held in the core, so their levels are left out of the gap.", "check_against_measurements": "This method missed its check: for six elements, differences between mean shifts were 0.32 V off, where 0.25 was allowed and predicting no change gives 0.44. That supports a large change's direction, and not its size. The other quantities are unchecked. Measured with Dy alone, in other stacks: about −0.25 V from a 1 nm cap, of which an unknown share reached the interface (Van Elshocht et al., Journal of Vacuum Science and Technology B 27, 209, 2009). No measured shift was compared for Sm.", "limits": "There is no silicon channel, gate metal or fixed charge, and the layer was put at the interface by hand. The potentials have no explicit long-range electrostatics. PET-MAD's energies favour large dipoles more than r²SCAN's do, so it probably exaggerates differences between layers. The slab's free faces can set its gap. The melt's height is fixed by an assumed volume for each oxide, which the added thickness mostly repeats.", "note": "This is one small glass. Its step scatters from glass to glass by 0.6 to 1.2 V, depending on the layer, so only the mean of many is a prediction. A state's shares are as our DFT code divides it among the atoms, and another division would give other shares.", "caution": "Some of these results are doubtful; see the notes after them.", "zero_of_the_shifts": "The blank only adds HfO₂ to HfO₂, which should shift nothing, yet its vacuum step lies 0.26 ± 0.05 V from that of the stack with no layer, for an unknown cause. So the zero of these shifts is unsure by about that much, and those from the blank were mostly more negative than the measured ones.", "threshold_shift_of_all_cells_V": {"mean": -0.524, "standard_error": 0.077, "cells": 128, "mean_from_the_stack_with_no_layer": -0.259}, "r2SCAN": {"vacuum_step_hafnia_less_silica_eV": -0.589, "slab_gap_eV": 4.129, "highest_filled_state_shares": {"Si": 0.0, "O": 0.95, "Hf": 0.02, "Sm": 0.01, "Dy": 0.01}, "lowest_empty_state_shares": {"Si": 0.07, "O": 0.6, "Hf": 0.19, "Sm": 0.05, "Dy": 0.09}, "threshold_shift_V": -0.373, "largest_force_left_eV_per_angstrom": 0.114, "dopants": {"Dy": {"effective_coordination_number": 4.85, "oxygen_bond_angstrom": 2.23, "share_of_its_oxygens_on_Si": 0.45, "share_of_its_oxygens_on_Hf": 0.6}, "Sm": {"effective_coordination_number": 5.71, "oxygen_bond_angstrom": 2.33, "share_of_its_oxygens_on_Si": 0.22, "share_of_its_oxygens_on_Hf": 0.74}}, "Si_O_Si_bridges": 43, "oxygens_on_one_Si": 10, "O_O_bonds": 0}, "structure_from_the_learned_potentials": {"cell_angstrom": [10.5, 10.5, 29.0], "elements": "Si O Si O O Si Si O Si O O O O Si O Si O O O O Si O Si O O Si Si Si O O O O Si O O Si O O O Si O O O Si O Si O O O O O O O Si Si O O O O O O O Si Si Si O Si O O Si O O Hf Hf Hf Hf Hf O O O Hf Hf O Hf Hf O O O O O O Hf O O O O O O Hf Hf O Hf O O O O O O Hf O O O Hf O Hf O Hf Hf O O O O O Hf O Hf O O O O O Hf Hf O Hf Hf O O O O O O O O O Sm O Sm Dy Sm O Dy O O Sm O O Dy O O O O O Dy", "tags": "11110010100100000000010111100001010100101010001010110011000111111111001122212222211122112112121211111212111212122212112122121212122112212111212211111111111111111111", "positions_angstrom": [[6.977, 4.755, 8.915], [4.446, 1.557, 12.754], [0.449, 1.525, 11.196], [0.87, 8.002, 12.958], [0.617, 8.298, 5.605], [5.634, 7.336, 8.285], [1.606, 3.484, 15.047], [6.863, 6.361, 8.735], [2.496, 7.681, 13.299], [8.092, 10.269, 7.681], [0.619, 5.64, 5.74], [4.851, 7.913, 9.613], [3.835, 1.949, 5.114], [0.667, 4.243, 6.57], [4.625, 6.351, 7.459], [8.202, 0.136, 6.086], [4.425, 3.103, 7.356], [7.179, 9.641, 5.274], [0.771, 4.534, 8.169], [8.822, 2.155, 8.315], [4.677, 1.736, 8.194], [5.595, 4.272, 9.643], [8.435, 2.931, 6.948], [2.579, 9.294, 9.733], [1.834, 1.725, 12.016], [4.024, 3.876, 9.921], [5.317, 0.147, 12.677], [1.352, 7.004, 6.2], [7.817, 1.752, 5.963], [5.42, 7.312, 5.113], [9.778, 3.491, 6.248], [2.721, 6.139, 13.735], [3.579, 0.453, 5.757], [6.941, 0.573, 12.619], [2.006, 3.444, 6.138], [3.87, 8.796, 10.606], [9.753, 10.49, 5.606], [1.272, 7.04, 7.834], [5.15, 3.843, 15.744], [5.799, 8.831, 5.679], [4.829, 9.966, 11.258], [2.869, 7.014, 5.652], [3.339, 7.99, 11.93], [7.788, 0.97, 8.729], [6.238, 1.427, 8.518], [0.658, 9.84, 6.102], [8.23, 4.484, 9.912], [2.009, 0.063, 5.548], [0.93, 6.087, 10.333], [0.725, 9.852, 7.711], [8.013, 0.634, 10.272], [5.224, 9.827, 14.017], [3.978, 0.544, 7.335], [3.627, 3.347, 5.96], [9.068, 3.892, 11.15], [0.768, 0.678, 9.899], [5.976, 8.555, 7.272], [4.214, 4.76, 5.361], [7.401, 4.099, 7.471], [10.353, 2.972, 10.765], [8.276, 5.437, 15.881], [3.908, 2.26, 9.555], [3.165, 2.5, 12.49], [1.555, 5.731, 8.933], [8.173, 1.156, 11.784], [9.444, 10.414, 15.613], [0.994, 9.656, 9.321], [2.785, 3.269, 13.876], [4.566, 9.791, 5.196], [4.319, 6.324, 5.856], [10.422, 8.727, 10.048], [3.035, 4.987, 9.261], [6.887, 4.451, 22.355], [9.474, 2.698, 23.454], [4.224, 9.7, 23.447], [2.903, 7.559, 18.615], [9.477, 9.698, 23.451], [8.328, 0.951, 23.879], [5.478, 6.199, 21.871], [2.756, 6.2, 22.066], [1.64, 4.451, 22.358], [5.869, 6.208, 19.693], [3.964, 5.95, 19.318], [0.347, 2.727, 19.643], [9.474, 6.197, 23.453], [5.518, 4.454, 23.83], [9.64, 8.188, 19.264], [1.185, 2.222, 17.901], [0.268, 7.953, 23.82], [1.173, 6.473, 18.035], [6.523, 4.397, 20.263], [1.641, 7.951, 22.35], [8.855, 5.528, 18.879], [8.326, 4.451, 23.882], [9.906, 0.166, 18.272], [0.267, 4.446, 23.828], [8.12, 2.797, 12.005], [1.338, 0.987, 20.219], [4.224, 4.693, 17.28], [10.09, 8.961, 14.371], [3.49, 6.731, 16.795], [6.89, 7.946, 22.352], [2.448, 4.277, 16.208], [2.754, 2.703, 22.07], [6.868, 1.027, 20.295], [3.998, 3.148, 18.534], [6.713, 7.985, 20.186], [0.229, 2.693, 21.872], [5.576, 2.536, 19.753], [8.008, 6.197, 22.06], [2.578, 8.499, 14.712], [5.475, 2.709, 21.87], [6.891, 0.951, 22.352], [2.753, 9.701, 22.058], [0.52, 9.64, 19.637], [5.517, 0.952, 23.819], [10.003, 1.615, 16.796], [5.903, 9.83, 19.538], [8.328, 7.944, 23.879], [1.99, 9.445, 18.265], [8.003, 2.702, 22.065], [3.077, 7.954, 23.877], [9.315, 2.934, 18.379], [4.224, 2.702, 23.456], [1.567, 7.844, 20.253], [1.638, 0.95, 22.352], [6.144, 5.483, 17.821], [3.077, 0.949, 23.878], [1.051, 4.491, 20.133], [0.226, 9.702, 21.866], [5.518, 7.951, 23.823], [7.316, 6.863, 14.705], [7.917, 4.332, 17.587], [3.077, 4.454, 23.887], [4.226, 6.201, 23.456], [10.494, 6.317, 19.631], [5.476, 9.696, 21.863], [4.461, 0.771, 19.617], [8.371, 2.641, 15.945], [4.641, 8.582, 18.493], [0.233, 6.196, 21.873], [5.341, 6.923, 14.55], [0.268, 0.946, 23.826], [8.0, 9.698, 22.07], [9.759, 0.807, 12.178], [8.759, 4.043, 14.216], [3.73, 3.775, 11.571], [4.692, 8.698, 15.824], [6.238, 1.464, 16.401], [8.644, 8.972, 17.382], [4.39, 0.446, 16.525], [10.03, 7.162, 11.416], [0.854, 2.085, 15.323], [6.937, 5.095, 13.611], [2.995, 0.985, 18.067], [8.636, 7.969, 13.47], [0.429, 4.576, 14.729], [4.741, 4.974, 13.885], [7.022, 8.211, 16.116], [6.609, 2.782, 18.035], [10.188, 7.783, 15.838], [6.922, 10.312, 17.862], [9.417, 5.051, 12.185], [1.494, 6.378, 15.797]]}, "structure_after_r2SCAN": {"cell_angstrom": [10.5, 10.5, 29.0], "elements": "Si O Si O O Si Si O Si O O O O Si O Si O O O O Si O Si O O Si Si Si O O O O Si O O Si O O O Si O O O Si O Si O O O O O O O Si Si O O O O O O O Si Si Si O Si O O Si O O Hf Hf Hf Hf Hf O O O Hf Hf O Hf Hf O O O O O O Hf O O O O O O Hf Hf O Hf O O O O O O Hf O O O Hf O Hf O Hf Hf O O O O O Hf O Hf O O O O O Hf Hf O Hf Hf O O O O O O O O O Sm O Sm Dy Sm O Dy O O Sm O O Dy O O O O O Dy", "tags": "11110010100100000000010111100001010100101010001010110011000111111111001122212222211122112112121211111212111212122212112122121212122112212111212211111111111111111111", "positions_angstrom": [[6.99, 4.763, 8.898], [4.507, 1.675, 12.676], [0.517, 1.574, 11.148], [0.893, 8.14, 12.828], [0.617, 8.298, 5.605], [5.634, 7.336, 8.285], [1.583, 3.689, 14.896], [6.863, 6.361, 8.735], [2.51, 7.825, 13.181], [8.092, 10.269, 7.681], [0.619, 5.64, 5.74], [4.888, 7.948, 9.603], [3.835, 1.949, 5.114], [0.667, 4.243, 6.57], [4.625, 6.351, 7.459], [8.202, 0.136, 6.086], [4.425, 3.103, 7.356], [7.179, 9.641, 5.274], [0.771, 4.534, 8.169], [8.822, 2.155, 8.315], [4.677, 1.736, 8.194], [5.624, 4.264, 9.63], [8.435, 2.931, 6.948], [2.631, 9.357, 9.631], [1.896, 1.757, 11.973], [4.041, 3.896, 9.87], [5.359, 0.263, 12.539], [1.352, 7.004, 6.2], [7.817, 1.752, 5.963], [5.42, 7.312, 5.113], [9.778, 3.491, 6.248], [2.744, 6.281, 13.581], [3.579, 0.453, 5.757], [6.979, 0.702, 12.56], [2.006, 3.444, 6.138], [3.922, 8.915, 10.523], [9.753, 10.49, 5.606], [1.272, 7.04, 7.834], [5.129, 4.038, 15.546], [5.799, 8.831, 5.679], [4.885, 10.123, 11.091], [2.869, 7.014, 5.652], [3.389, 8.171, 11.859], [7.788, 0.97, 8.729], [6.238, 1.427, 8.518], [0.658, 9.84, 6.102], [8.298, 4.514, 9.804], [2.009, 0.063, 5.548], [1.013, 6.117, 10.333], [0.725, 9.852, 7.711], [8.057, 0.596, 10.249], [5.241, 9.876, 13.813], [3.978, 0.544, 7.335], [3.627, 3.347, 5.96], [9.156, 3.938, 11.021], [0.825, 0.721, 9.857], [5.976, 8.555, 7.272], [4.214, 4.76, 5.361], [7.401, 4.099, 7.471], [10.45, 3.02, 10.689], [8.242, 5.591, 15.699], [3.913, 2.272, 9.546], [3.198, 2.582, 12.44], [1.571, 5.737, 8.921], [8.234, 1.213, 11.722], [9.445, 10.575, 15.439], [1.035, 9.696, 9.3], [2.795, 3.386, 13.788], [4.566, 9.791, 5.196], [4.319, 6.324, 5.856], [10.456, 8.777, 10.008], [3.062, 4.989, 9.182], [6.92, 4.678, 22.128], [9.507, 2.924, 23.226], [4.257, 9.927, 23.219], [2.889, 7.742, 18.428], [9.51, 9.924, 23.224], [8.36, 1.178, 23.652], [5.511, 6.425, 21.643], [2.789, 6.426, 21.839], [1.673, 4.678, 22.13], [5.868, 6.431, 19.489], [3.965, 6.17, 19.153], [0.322, 2.949, 19.436], [9.506, 6.423, 23.226], [5.551, 4.68, 23.603], [9.664, 8.393, 19.195], [1.105, 2.47, 17.669], [0.301, 8.179, 23.592], [1.153, 6.697, 17.837], [6.563, 4.617, 20.022], [1.674, 8.178, 22.123], [8.858, 5.78, 18.631], [8.359, 4.678, 23.654], [9.886, 0.362, 18.12], [0.3, 4.673, 23.6], [8.187, 2.851, 11.849], [1.357, 1.215, 19.988], [4.217, 4.891, 17.088], [10.087, 9.136, 14.185], [3.492, 6.879, 16.627], [6.922, 8.172, 22.124], [2.417, 4.442, 16.08], [2.786, 2.929, 21.843], [6.886, 1.244, 20.057], [3.977, 3.392, 18.382], [6.74, 8.214, 19.94], [0.262, 2.92, 21.644], [5.567, 2.752, 19.546], [8.041, 6.423, 21.832], [2.552, 8.633, 14.594], [5.508, 2.935, 21.643], [6.924, 1.177, 22.125], [2.786, 9.928, 21.831], [0.545, 9.855, 19.443], [5.55, 1.179, 23.591], [9.936, 1.785, 16.638], [5.902, 10.052, 19.331], [8.36, 8.17, 23.652], [1.954, 9.612, 18.029], [8.036, 2.929, 21.838], [3.11, 8.181, 23.65], [9.246, 3.119, 18.227], [4.257, 2.929, 23.229], [1.608, 8.056, 20.05], [1.671, 1.177, 22.125], [6.127, 5.701, 17.615], [3.11, 1.176, 23.65], [1.045, 4.702, 19.909], [0.259, 9.928, 21.639], [5.551, 8.178, 23.596], [7.295, 6.989, 14.466], [7.874, 4.531, 17.421], [3.11, 4.68, 23.66], [4.259, 6.428, 23.228], [10.494, 6.524, 19.439], [5.509, 9.923, 21.636], [4.47, 0.992, 19.417], [8.313, 2.775, 15.817], [4.61, 8.81, 18.308], [0.266, 6.422, 21.646], [5.335, 7.045, 14.337], [0.3, 1.172, 23.598], [8.033, 9.924, 21.842], [9.817, 0.868, 12.127], [8.806, 4.144, 14.063], [3.734, 3.854, 11.505], [4.725, 8.848, 15.736], [6.247, 1.653, 16.178], [8.65, 9.055, 17.23], [4.382, 0.678, 16.24], [10.058, 7.22, 11.363], [0.716, 2.34, 15.105], [6.946, 5.233, 13.38], [2.969, 1.204, 17.818], [8.658, 8.104, 13.27], [0.48, 4.834, 14.528], [4.739, 5.118, 13.674], [7.024, 8.291, 15.913], [6.547, 2.983, 17.814], [10.187, 7.949, 15.636], [6.868, 10.498, 17.6], [9.477, 5.12, 12.024], [1.495, 6.575, 15.624]]}, "notes_on_the_results": {"known_limit": "Where our DFT code holds a lanthanide's 4f shell in the core, it uses pslibrary's PAW files with an added f projector. That projector was set by agreement with VASP, so a repeat in VASP isn't wholly independent. "}, "run_times": ["melt and quench of 2 cells with the learned potential PET-MAD, 64 runs (164 atoms): 3,714 to 6,602 s each on 4 vCPUs (AMD EPYC).", "r²SCAN relaxation in our DFT code, 128 runs (164 atoms): 125 to 1,239 s each on 16 vCPUs (AMD EPYC, Intel Xeon).", "HSE06 single point in our DFT code, 4 runs (164 atoms): 522 to 854 s each on 16 vCPUs (AMD EPYC, Intel Xeon)."]}